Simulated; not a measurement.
{"formula": "PuNiIr", "space_group": "Imma", "property": "Bader charges", "method": {"name": "r²SCAN, with Bader's analysis of the density", "program": "our DFT code", "known_error": "In our tests on over 100 crystals, our DFT code's and VASP's mean charges of an element differed by 0.01 e in the median, and by about 0.3 e at most, in perchlorates, where our DFT code's match a calculation with all the electrons."}, "notes": ["A Bader charge is not an oxidation state: in a salt it's usually smaller, and in an alloy it also counts how the atoms share the space.", "Our own script averages the atoms' charges, and gives any maximum of the density on a bond between two like atoms of a non-metal or metalloid to those atoms.", "Electrons between the atoms, as in an electride, count as an atom's unless the density has a maximum there.", "The values leave out spin–orbit coupling.", "The remaining notes are on the crystal's structure and ground state.", "A partly filled 5f shell has several states in r²SCAN, and a calculation can end in one that is up to 0.1 eV per atom above the lowest, with another gap and another ranking of the magnetic orders. In our tests, r²SCAN's volumes for metals with moments on plutonium ran from 6% too small to 10% too large.", "The ground state's moments on plutonium are the spins alone, without the orbital moments that spin–orbit coupling brings. The real moments on plutonium, and their order, may be quite different, and in many such metals they vanish.", "DFT can miss strong correlation in the 5f bands of plutonium, so the real states at the Fermi level may be quite different.", "r²SCAN can give a metal moments that are too large, or that the real one lacks, and can choose the wrong order."], "structure": {"cell": {"a": 5.099, "b": 5.365, "c": 7.268}, "sites": [["Pu", "4e", 0, 0.25, 0.623], ["Ni", "4c", 0.25, 0.25, 0.25], ["Ir", "4a", 0, 0, 0]], "relaxed_in": "r²SCAN", "starting_structure": "a calculated one from the Alexandria database"}, "values": {"mean_charges_e": {"Pu": 1.21, "Ni": -0.2, "Ir": -1.01}, "mean_basin_volumes_Å3": {"Pu": 18.3, "Ni": 12.5, "Ir": 18.9}}, "ground_state": {"method": "r²SCAN", "program": "our DFT code", "energy_above_hull_meV_per_atom": 0, "magnetic_order": "ferrimagnetic"}, "run_times": {"this_property": ["Our DFT code, r²SCAN single point with Bader charges (6 atoms, 10×10×10 k-mesh, spin-polarised): 56 s on 16 vCPUs (Intel Xeon)."]}}